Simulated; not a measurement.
{"formula": "Lu3CuO6", "space_group": "P-1", "property": "refractive index and optical absorption", "method": {"name": "r²SCAN by independent particles, moved to HSE06's gap, without excitons, local fields, phonons or spin–orbit coupling", "program": "dft", "known_error": "In our test on pyrite, in which so large a shift was set by d levels, this method put the edge of absorption over 1 eV too high."}, "notes": ["r²SCAN puts lutetium's filled 4f level too high, so it may form the valence top here or mix into it, where a real crystal's doesn't.", "The onsets share the error of HSE06's gap. In our one test on a compound with trivalent Cu, Ag or Au, the mixed-valent AgO, HSE06's gap was a few tenths of an eV narrower than the measured one, though it often overstates other metals' gaps between d levels.", "Coordinates of k are in the reciprocal axes of the conventional cell.", "The remaining notes are on the crystal's structure and ground state.", "In our tests on oxides and fluorides of Cu or Ag that is beyond divalent, the gap in r²SCAN was typically 45 to 65% narrower than HSE06's, which may itself be too wide."], "caution": "Some of these results are doubtful; see the notes after them.", "structure": {"cell": {"a": 3.459, "b": 5.314, "c": 6.786, "alpha": 90.28, "beta": 102.15, "gamma": 91.86}, "sites": [["Lu", "1a", 0, 0, 0], ["Lu", "2i", 0.3912, 0.4658, 0.7313], ["Cu", "1b", 0, 0, 0.5], ["O", "2i", 0.1253, 0.8111, 0.2967], ["O", "2i", 0.1551, 0.3019, 0.3939], ["O", "2i", 0.4742, 0.7417, 0.9729]], "relaxed_in": "r²SCAN", "starting_structure": "a calculated one, made by putting other elements into a structure from the Materials Project or the Crystallography Open Database and relaxing it with the learned potential PET-OMat"}, "values": {"refractive_index_at_long_wavelengths": 2.28, "electronic_permittivity": 5.2, "refractive_index_at_589_nm": 2.54, "refractive_index_at_589_nm_by_polarisation": {"at 33° from a": 2.06, "at 33° from c": 2.73, "at 27° from b": 2.76}, "birefringence_at_long_wavelengths": 0.456, "birefringence_at_589_nm": 0.694, "abbe_number": null, "onset_of_direct_absorption_at_1_per_μm_eV": 2.36, "onset_above_band_gap_eV": 0.47, "onset_of_direct_absorption_at_10_per_μm_eV": 2.73, "direct_absorption_at_589_nm_per_μm": 0, "efficiency_of_an_ideal_solar_cell_0.5_μm_thick_by_direct_absorption_percent": 11.5}, "ground_state": {"method": "r²SCAN", "program": "dft", "energy_above_hull_meV_per_atom": 25, "magnetic_order": "none"}, "notes_on_the_results": {"notes": ["The shift to HSE06's gap, of 1.29 eV, is probably set by d or f levels. It would then be false for the other transitions, and this spectrum far from the real one.", "Every transition is moved up by 1.29 eV, which makes the least direct gap 2.34 eV, as in HSE06. The band gap in HSE06 is 1.89 eV, and without phonons nothing is absorbed between the two.", "The transition across r²SCAN's least direct gap, at the zone-boundary point k = (0, 0.5, 0), is weak: its Kane energy 2|p|²/m is 0.07 eV, as a mean over polarisations. No transition at that point up to 3.0 eV higher has a mean Kane energy of 1 eV.", "Some polarisation reaches 1 per μm at 2.34 eV, and at 2.54 eV all of them do, a spread of 0.20 eV.", "Up to 9 eV, the mean ε₂, smoothed, has peaks of 5.3 at 3.0 eV and 2.2 at 6.3 eV.", "The mean index rises by 0.4161 from 656 to 486 nm, for an Abbe number of 3.7, which doesn't count, since the crystal absorbs at or near those wavelengths.", "Sunlight (AM1.5G) offers 17.1 mA/cm² above the band gap of 1.89 eV, of which a film 500 nm thick on a mirror, with no reflection at its front, absorbs 7.9. With only the radiative loss of a perfect absorber with that gap, a film's efficiency would be 11.5%. That counts only direct absorption. With so indirect a gap a real film also absorbs with a phonon's help, as silicon does, and could be far more efficient. That is as uncertain as the absorption near the edge.", "The shift exceeds the gap that it corrects, so the strength of the absorption near the edge is uncertain.", "Spin–orbit coupling, which is left out, narrows the band gap by 0.07 eV, and may move the onsets by as much.", "If this gap lies between the filled and the empty d levels of Cu, HSE06 may overstate it, since in pyrite it sets such levels over 1 eV farther apart than GW does (Zhang and Jiang, 2021, Front. Chem. 9, 747972). The onsets would then be too high, and the index too low.", "In hindsight, the test on AgO probably shows no error of HSE06's."]}, "run_times": {"this_property": ["HSE06 single point with band energies (10 atoms, 128 k-points, bands at 3 k-points): 86 s on 16 vCPUs (AMD EPYC).", "r²SCAN single point with independent-particle optics, 2 runs (10 atoms, 256 k-points): 31 s (1 k-point for the optics, 29 empty bands) and 7.3 min (44 empty bands) on 4 vCPUs (AMD EPYC).", "Together these used 54 vCPU-minutes."]}}